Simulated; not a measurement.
{"reaction": "ZrBr(OMe)3 → Zr(OMe)3 + Br", "what": "Loss of Br from bromotrimethoxozirconium as a radical, in the gas", "ligands": {"OMe": "methoxo"}, "about": "Each species is calculated as one uncharged molecule in vacuum, in its lowest form found, whatever its form in a real solid, liquid or vapour. Molecules are chosen to fill series, and some have never been made.", "series": ["Loss of Br from MBr(OMe)3 as a radical, in the gas", "Loss of X from Zr(OMe)3X as a radical, in the gas", "Loss of Br from ZrBrZ3 as a radical, in the gas"], "method": {"program": "The DFT code, in Gaussian basis sets, with all electrons and scalar relativity (X2C).", "structures": "Shapes, conformers and spins were searched with the learned potential OrbMol-v2. The lowest few of each spin were then relaxed in PBE0-D3(BJ), which also gave the harmonic vibrations. That used x2c-TZVPPall on C and H, and the energies' basis on other atoms.", "energies": "Single points on those structures, each with a search for lower electronic states, in x2c-TZVPPall (quadruple zeta from K on) with added diffuse functions, and with no counterpoise correction. Open shells are unrestricted, and so is a singlet where that lowers it. Each species has the spin that is lowest in ωB97M-V, which is the main method. ωB97M(2) is a double hybrid. Its second-order term can fail badly for a partly filled d shell, above all in the first row.", "CCSD(T)": "On restricted Hartree–Fock orbitals, in x2c-TZVPPall, plus MP2's change on going to x2c-QZVPPall with added diffuse functions. Hf to Hg instead have cc-pwCVTZ-PP and cc-pwCVQZ-PP, with core potentials. The valence is correlated, with any shells just under it, and the rest is frozen. It isn't extrapolated to a complete basis.", "thermal_terms": "An ideal gas at 1 bar, of rigid rotors with PBE0-D3(BJ)'s unscaled harmonic vibrations. The entropy of modes under about 100 cm⁻¹ is damped by Grimme's formula. Only one conformer counts, so entropies and free energies of floppy molecules are rough. All the methods share these terms, and the spin–orbit shift.", "charges_and_bond_orders": "Intrinsic charges and spin populations come from the DFT code's own form of intrinsic atomic orbitals, and bond orders are Wiberg–Mayer indices in similar orbitals.", "spin_orbit_coupling": "Its shift is that of self-consistent two-component PBE0, in a triple-zeta basis with spin–orbit core potentials on heavy atoms. A light degenerate radical has its first-order lowering instead, and a free F, Cl or Br atom has its hydride's shift plus that lowering (an atom's from the DFT code's built-in PBE atom)."}, "check_against_measurements": "This reaction counts as unchecked, as the check had too few cases like it. On 30 measured transition metals' bond enthalpies (nearly all to F, Cl or methyl, and none of them to Zr or Hf), ωB97M-V is off by a mean of 18 kJ/mol (4.8%), and passes the marks that were set beforehand.", "check_of_the_search": "Of 139 random reactions that were searched again, with 2.5 times the effort and other random starts, 0 of 263 species and 2 of 32 saddles came out over 4 kJ/mol lower. The largest fall in a barrier was 41 kJ/mol (13%). The reaction enthalpies moved by a mean of 0.1 kJ/mol (0.04%). That leaves out 1 whose repeat hadn't ended.", "products_less_reactants": {"enthalpy_at_298_K_kJ_per_mol": {"ωB97M-V": 429.8, "PBE0-D3(BJ)": 432.4, "r²SCAN-D4": 436.7, "ωB97M(2)": 437.4, "CCSD(T)": 436.3}, "agreement": "The 5 values agree on its sign. They span 8 kJ/mol, or 2% of ωB97M-V's.", "its_parts_kJ_per_mol": {"ωB97M-V electronic energy": 448.0, "spin–orbit shift": -15.6, "PBE0-D3(BJ) zero-point energy": -4.1, "heating to 298 K": 1.5}, "PBE0-D3(BJ)_entropy_at_298_K_J_per_mol_K": 145, "ωB97M-V_Gibbs_energy_at_1_bar_kJ_per_mol": {"298 K": 387, "500 K": 355, "700 K": 324}, "D3(BJ)_dispersion's_part_of_PBE0's_value_kJ_per_mol": 8.0}, "the_broken_bond_in_PBE0-D3(BJ)": {"ligand": "Br", "distances_Å": {"Zr–Br": 2.55}, "bond_order": 0.86, "relaxed_force_constant_N_per_m": 166, "ligand's_intrinsic_charge_e": -0.46, "ligand's_Bader_charge_e": -0.68, "electronic_energy_to_part_the_unrelaxed_fragments_kJ_per_mol": 476, "their_relaxation_afterwards_kJ_per_mol": {"the rest": -26, "the ligand": 0}}, "ceilings_on_the_rate": {"method": "A rough ceiling, as no path was searched: the equilibrium constant, times the rate at which the two products would rejoin if every collision of hard spheres 5 Å across did so, and at most kT/h. A barrier to rejoining, a change of spin or the need to line up makes the real rate lower, perhaps by powers of ten. It's the forward rate alone, in the high-pressure limit, so a small molecule at a reactor's pressure can be far slower, and a surface far faster. The rates aren't checked against measurements, and an error of 10 kJ/mol changes one 8-fold at 300 °C. The methods share their entropies, whose error can be tenfold too, and isn't in the spread.", "200 °C": {"log10_of_the_rate_per_s": {"ωB97M-V": -30.0, "PBE0-D3(BJ)": -30.3, "r²SCAN-D4": -30.7, "ωB97M(2)": -30.8, "CCSD(T)": -30.7}, "spread_across_methods_in_powers_of_ten": 0.8, "in_ωB97M-V": {"set_by": "the products' parting", "ΔH_kJ_per_mol": 429, "log10_of_the_prefactor_of_exp(−ΔH/RT)_per_s": 17.4}}, "300 °C": {"log10_of_the_rate_per_s": {"ωB97M-V": -21.7, "PBE0-D3(BJ)": -21.9, "r²SCAN-D4": -22.3, "ωB97M(2)": -22.4, "CCSD(T)": -22.3}, "spread_across_methods_in_powers_of_ten": 0.7, "in_ωB97M-V": {"set_by": "the products' parting", "ΔH_kJ_per_mol": 429, "log10_of_the_prefactor_of_exp(−ΔH/RT)_per_s": 17.4}}, "400 °C": {"log10_of_the_rate_per_s": {"ωB97M-V": -15.8, "PBE0-D3(BJ)": -16.0, "r²SCAN-D4": -16.4, "ωB97M(2)": -16.4, "CCSD(T)": -16.4}, "spread_across_methods_in_powers_of_ten": 0.6, "in_ωB97M-V": {"set_by": "the products' parting", "ΔH_kJ_per_mol": 429, "log10_of_the_prefactor_of_exp(−ΔH/RT)_per_s": 17.4}}}, "species": [{"species": "ZrBr(OMe)3", "name": "bromotrimethoxozirconium", "formula": "C3H9BrO3Zr", "spin": "singlet", "starts_relaxed": {"by the learned potential": 32, "by DFT, until clearly higher": 1}, "in_PBE0-D3(BJ)": {"bonds_to_the_centre": [{"ligand": "Br", "count": 1, "distances_Å": {"Zr–Br": 2.55}, "bond_order": 0.86, "relaxed_force_constant_N_per_m": 166, "ligand's_intrinsic_charge_e": -0.46}, {"ligand": "OMe", "count": 3, "distances_Å": {"Zr–O": 1.904}, "bond_order": 1.02, "relaxed_force_constant_N_per_m": 405, "ligand's_intrinsic_charge_e": -0.35}], "angles_degrees": {"Br–Zr–O": [109], "O–Zr–O": [110]}, "centre's_charge_e": {"intrinsic": 1.51, "Bader": 2.56}, "dipole_moment_D": 3.92, "highest_filled_level_eV": -7.74, "orbital_gap_eV": 7.28, "zero_point_energy_kJ_per_mol": 328.7, "entropy_at_298_K_J_per_mol_K": 500, "strongest_harmonic_infrared_bands_[cm⁻¹,km/mol]": [[535, 231], [1207, 1347], [1254, 212], [3016, 310], [3088, 175]], "atoms_Å": "Zr 0.000 0.000 0.000; Br -1.125 -2.273 -0.258; C 0.528 0.682 3.176; O 0.285 0.346 1.850; H 0.211 -0.131 3.836; H -0.023 1.586 3.452; H 1.595 0.862 3.339; C -1.888 2.384 -1.260; O -1.123 1.348 -0.739; H -1.320 2.944 -2.010; H -2.788 1.986 -1.736; H -2.192 3.075 -0.468; C 2.895 0.044 -1.565; O 1.668 -0.019 -0.918; H 2.929 0.901 -2.245; H 3.709 0.143 -0.840; H 3.061 -0.866 -2.149"}}, {"species": "Zr(OMe)3", "name": "trimethoxozirconium", "formula": "C3H9O3Zr", "spin": "doublet", "⟨S²⟩_in_ωB97M-V": 0.751, "starts_relaxed": {"by the learned potential": 32, "by DFT, until clearly higher": 1}, "in_PBE0-D3(BJ)": {"bonds_to_the_centre": [{"ligand": "OMe", "count": 3, "distances_Å": {"Zr–O": 1.922}, "bond_order": 0.99, "relaxed_force_constant_N_per_m": 376, "ligand's_intrinsic_charge_e": -0.39}], "angles_degrees": {"O–Zr–O": [120]}, "centre's_charge_e": {"intrinsic": 1.18, "Bader": 2.04}, "centre's_intrinsic_spin_population": 1.05, "dipole_moment_D": 0.02, "highest_filled_level_eV": -4.37, "orbital_gap_eV": 3.2, "zero_point_energy_kJ_per_mol": 324.6, "entropy_at_298_K_J_per_mol_K": 470, "strongest_harmonic_infrared_bands_[cm⁻¹,km/mol]": [[526, 232], [1181, 38], [1207, 1422], [3007, 354], [3076, 207]], "atoms_Å": "Zr 0.000 0.000 0.000; C -3.122 -0.926 0.592; O -1.811 -0.550 0.332; H -3.511 -0.404 1.472; H -3.182 -2.003 0.779; H -3.768 -0.691 -0.260; C 1.461 -0.836 -2.849; O 0.862 -0.477 -1.650; H 1.580 0.039 -3.496; H 0.855 -1.576 -3.383; H 2.452 -1.267 -2.674; C 1.647 1.797 2.238; O 0.945 1.039 1.312; H 1.871 1.204 3.130; H 1.061 2.669 2.547; H 2.593 2.152 1.817"}}, {"species": "Br", "name": "bromine atom", "formula": "Br", "smiles": "[Br]", "spin": "doublet", "⟨S²⟩_in_ωB97M-V": 0.752}], "run_times": ["search over shapes, conformers and spins, with the learned potential OrbMol-v2, 2 runs (16 to 17 atoms): 65 to 72 s each on 4 vCPUs (AMD EPYC).", "PBE0-D3(BJ) relaxations and vibrations, in the DFT code, 2 runs (16 to 17 atoms): 277 to 295 s each on 8 vCPUs (AMD EPYC).", "single points in four functionals, with PBE0's charges and bond orders, in the DFT code, 2 runs (16 to 17 atoms): 131 to 196 s each on 8 vCPUs (AMD EPYC).", "PBE0-D3(BJ) relaxations and vibrations, in the DFT code (1 atoms): 7 s on 4 vCPUs (Intel Xeon).", "single points in four functionals, with PBE0's charges and bond orders, in the DFT code (1 atoms): 12 s on 4 vCPUs (Intel Xeon).", "PBE0 single points without and with spin–orbit coupling, in the DFT code (17 atoms): 20 s on 8 vCPUs (AMD EPYC).", "CCSD(T) in a triple-zeta basis, and MP2 in a quadruple-zeta one, in the DFT code, 2 runs (16 to 17 atoms): 358 to 980 s each on 32 vCPUs (AMD EPYC).", "PBE0 single points without and with spin–orbit coupling, in the DFT code, 2 runs (2 to 16 atoms): 3 to 193 s each on 4 vCPUs (AMD EPYC).", "CCSD(T) in a triple-zeta basis, and MP2 in a quadruple-zeta one, in the DFT code, in which at least one calculation stopped for want of memory (16 atoms): 143 s on 16 vCPUs (AMD EPYC).", "CCSD(T) in a triple-zeta basis, and MP2 in a quadruple-zeta one, in the DFT code (1 atoms): 4 s on 4 vCPUs (AMD EPYC).", "PBE0-D3(BJ) single points of the two unrelaxed fragments, in the DFT code (16 atoms): 29 s on 4 vCPUs (AMD EPYC)."]}